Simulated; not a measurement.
{"formula": "C10H22O2", "space_group": "P2_1/c", "property": "Bader charges", "method": {"name": "r²SCAN+rVV10, with Bader's analysis of the density", "program": "our DFT code", "known_error": "In our tests on over 100 crystals, our DFT code's and VASP's mean charges of an element differed by 0.01 e in the median, and by about 0.3 e at most, in perchlorates, where our DFT code's match a calculation with all the electrons."}, "notes": ["Sites are numbered by element in the order of the structure's list, and are given only where an element's atoms differ by 0.05 e or more.", "A Bader charge is not an oxidation state: in a salt it's usually smaller, and in an alloy it also counts how the atoms share the space.", "Our own script averages the atoms' charges, and gives any maximum of the density on a bond between two like atoms of a non-metal or metalloid to those atoms.", "The remaining notes are on the crystal's structure and ground state.", "In a crystal of molecules, the gap in r²SCAN+rVV10 was typically 35 to 45% narrower than by G₀W₀ in our tests."], "values": {"mean_charges_e": {"C": 0.12, "H": 0.05, "O": -1.2}, "charges_of_unlike_sites_e": {"C1": 0.03, "C2": 0.03, "C3": 0.51, "C4": 0.03, "C5": 0.02, "H1": 0.63, "H2": -0.01, "H3": -0.02, "H4": -0.01, "H5": -0.01, "H6": 0.0, "H7": 0.0, "H8": -0.01, "H9": 0.02, "H10": -0.02, "H11": 0.02}, "mean_basin_volumes_Å3": {"C": 7.8, "H": 5.9, "O": 16.4}}, "structure": {"cell": {"a": 4.669, "b": 5.028, "c": 20.583, "beta": 94.04}, "sites": [["C", "4e", 0.0498, 0.1343, 0.0135], ["C", "4e", 0.2682, 0.1133, 0.0718], ["C", "4e", 0.3105, 0.1294, 0.3188], ["C", "4e", 0.3693, 0.1174, 0.5982], ["C", "4e", 0.4089, 0.6398, 0.8442], ["H", "4e", 0.0258, 0.2697, 0.2525], ["H", "4e", 0.1365, 0.749, 0.4728], ["H", "4e", 0.1424, 0.25, 0.9749], ["H", "4e", 0.1764, -0.0002, 0.1109], ["H", "4e", 0.2185, 0.2445, 0.3577], ["H", "4e", 0.1845, 0.0034, 0.613], ["H", "4e", 0.222, 0.7477, 0.3584], ["H", "4e", 0.4539, 0.5021, 0.558], ["H", "4e", 0.4944, 0.2427, 0.3029], ["H", "4e", 0.4584, 0.0024, 0.559], ["H", "4e", 0.5007, 0.748, 0.3051], ["O", "4e", 0.1003, 0.0939, 0.2657]], "relaxed_in": "r²SCAN+rVV10", "starting_structure": "a measured one from the Crystallography Open Database"}, "ground_state": {"method": "r²SCAN+rVV10", "program": "our DFT code", "energy_above_hull_meV_per_atom": 69, "magnetic_order": "none"}, "notes_on_the_results": {"notes": ["The remaining notes are on the crystal's structure and ground state.", "Its volume ends 10% smaller than in the measured structure from which it began. The calculation leaves out thermal and zero-point expansion."]}, "run_times": {"this_property": ["Our DFT code, r²SCAN+rVV10 single point with Bader charges (68 atoms, 84 k-points): 21 s on 16 vCPUs (Intel Xeon)."]}}